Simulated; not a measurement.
{"formula": "Zn2Ga2Sn", "space_group": "I4/mmm", "property": "Bader charges", "method": {"name": "r²SCAN, with Bader's analysis of the density", "program": "our DFT code", "known_error": "In our tests on over 100 crystals, our DFT code's and VASP's mean charges of an element differed by 0.01 e in the median, and by about 0.3 e at most, in perchlorates, where our DFT code's match a calculation with all the electrons."}, "notes": ["A Bader charge is not an oxidation state: in a salt it's usually smaller, and in an alloy it also counts how the atoms share the space.", "Our own script averages the atoms' charges, and gives any maximum of the density on a bond between two like atoms of a non-metal or metalloid to those atoms.", "Electrons between the atoms, as in an electride, count as an atom's unless the density has a maximum there.", "The values leave out spin–orbit coupling.", "The remaining notes are on the crystal's structure and ground state.", "r²SCAN puts grey tin, the reference for Sn, about 0.1 eV per atom too far below white tin, the metal (against the real difference in Mehl et al., arXiv:2010.07168). So a metal's formation energy can be about 0.1 eV too high for each Sn atom, as our fit to measured intermetallics also finds, with a wide scatter. That changes its energy above the hull only where elemental Sn is a competing phase."], "values": {"mean_charges_e": {"Zn": 0.08, "Ga": -0.23, "Sn": 0.29}, "mean_basin_volumes_Å3": {"Zn": 16.1, "Ga": 18.5, "Sn": 25.2}}, "structure": {"cell": {"a": 4.054, "c": 11.493}, "sites": [["Zn", "4d", 0, 0.5, 0.25], ["Ga", "4e", 0, 0, 0.3911], ["Sn", "2a", 0, 0, 0]], "relaxed_in": "r²SCAN", "starting_structure": "a calculated one from the Alexandria database"}, "ground_state": {"method": "r²SCAN", "program": "our DFT code", "energy_above_hull_meV_per_atom": 113, "magnetic_order": "none"}, "run_times": {"this_property": ["Our DFT code, r²SCAN single point with Bader charges (5 atoms, 864 k-points): 10 s on 4 vCPUs (AMD EPYC)."]}}